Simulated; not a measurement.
{"formula": "K2CdP2O7", "space_group": "C2/c", "property": "electric field gradients and quadrupole couplings", "method": {"name": "r²SCAN", "program": "dft", "known_error": "In our tests on 74 crystals, 83 quadrupole couplings of various elements lay typically 10% from the measured ones, and within 25% four times in five, though small ones can be far off."}, "notes": ["The gradients are for atoms at rest. Vzz is the tensor's principal value of largest size. A coupling is the size of eQVzz/h, for the isotope's tabulated quadrupole moment Q (Stone, IAEA, INDC(NDS)-0833, 2021). A site's number counts its element's sites in the structure's order.", "The remaining notes are on the crystal's structure and ground state.", "The gap in r²SCAN is typically 20 to 30% too narrow, by our tests."], "structure": {"cell": {"a": 9.766, "b": 5.56, "c": 12.806, "beta": 106.88}, "sites": [["K", "8f", 0.1497, 0.2073, 0.668], ["Cd", "4c", 0.25, 0.25, 0], ["P", "8f", 0.027, 0.2828, 0.3699], ["O", "4e", 0, 0.1554, 0.25], ["O", "8f", 0.1048, 0.4818, 0.8654], ["O", "8f", 0.1123, 0.0957, 0.4467], ["O", "8f", 0.1241, 0.3219, 0.1215]], "relaxed_in": "r²SCAN", "starting_structure": "a measured one from the Crystallography Open Database"}, "values": {"sites": {"K": {"Vzz_1e21_V_per_m2": -1.34, "asymmetry": 0.72, "Vzz_axis": "at 39° to its shortest bond (to O)", "isotope": "39K", "quadrupole_coupling_size_MHz": 1.95, "highest_NQR_line_MHz": 1.06}, "Cd": {"Vzz_1e21_V_per_m2": 4.45, "asymmetry": 0.25}, "P": {"Vzz_1e21_V_per_m2": 6.57, "asymmetry": 0.15}, "O1": {"Vzz_1e21_V_per_m2": 12.1, "asymmetry": 0.53, "isotope": "17O", "quadrupole_coupling_size_MHz": 7.47, "highest_NQR_line_MHz": 2.14}, "O2": {"Vzz_1e21_V_per_m2": 8.86, "asymmetry": 0.33, "isotope": "17O", "quadrupole_coupling_size_MHz": 5.49, "highest_NQR_line_MHz": 1.61}, "O3": {"Vzz_1e21_V_per_m2": 9.37, "asymmetry": 0.2, "isotope": "17O", "quadrupole_coupling_size_MHz": 5.8, "highest_NQR_line_MHz": 1.73}, "O4": {"Vzz_1e21_V_per_m2": 9.05, "asymmetry": 0.23, "isotope": "17O", "quadrupole_coupling_size_MHz": 5.6, "highest_NQR_line_MHz": 1.66}}}, "ground_state": {"method": "r²SCAN", "program": "dft", "energy_above_hull_meV_per_atom": 0, "magnetic_order": "none"}, "run_times": {"this_property": ["r²SCAN single point with electric field gradients (24 atoms, 120 k-points): 9 s on 16 vCPUs (AMD EPYC)."]}}